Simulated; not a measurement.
{"formula": "Ba3PdSn2O9", "space_group": "P-3m1", "property": "band gap under pressure", "method": {"name": "r²SCAN, from cells of slightly less and more volume with the shape and atoms relaxed, at 0 K", "program": "dft", "known_error": "In our tests of r²SCAN on nine mostly stiff crystals without moments, the gap's dE/d ln V was on average 1.0 eV from the measured one and its dE/dP 7 meV per GPa, though a soft crystal's error per GPa can be many times that."}, "notes": ["The slopes leave out spin–orbit coupling, which can change them.", "The remaining notes are on the crystal's structure and ground state.", "The gap of an oxide of Zn, Cd, In or tetravalent Sn in r²SCAN is often half the real one."], "values": {"gap_slope_with_pressure_meV_per_GPa": 26.0, "gap_slope_with_log_volume_eV": -4.03, "least_direct_gap_slope_with_log_volume_eV": -4.03, "hydrostatic_bulk_modulus_GPa": 155}, "structure": {"cell": {"a": 5.794, "c": 7.095}, "sites": [["Ba", "1a", 0, 0, 0], ["Ba", "2d", "1/3", "2/3", 0.3405], ["Pd", "1b", 0, 0, 0.5], ["Sn", "2d", "1/3", "2/3", 0.8332], ["O", "3e", 0.5, 0, 0], ["O", "6i", 0.1651, 0.8349, 0.6661]], "relaxed_in": "r²SCAN", "starting_structure": "a calculated one from the Alexandria database"}, "ground_state": {"method": "r²SCAN", "program": "dft", "energy_above_hull_meV_per_atom": 57, "band_gap_eV": 0.63, "band_gap_with_spin_orbit_eV": 0.63, "magnetic_order": "none"}, "notes_on_the_results": {"notes": ["With 2% less and more volume (steps of 0.02 in ln V), and the shape and atoms relaxed, the pressure changes by +3.25 and −2.94 GPa, which is a bulk modulus of 155 GPa. Each 1% of volume changes a by 0.33% and c by 0.33%.", "The r²SCAN gap changes by +83 meV when squeezed and by −78 meV when stretched, so dE/d ln V is −4.03 eV and dE/dP is 26.0 meV per GPa.", "The gap stays direct, so the least direct gap has nearly the same slope."]}, "run_times": {"this_property": ["r²SCAN relaxation in a fixed cell, 5 runs (15 atoms, 243 k-points): from 9 s (1 step) to 20 s (5 steps) on 16 vCPUs (Intel Xeon), summing to 70 s.", "r²SCAN single point with band energies, 3 runs (15 atoms, bands at 36 k-points): from 16 s to 35 s (both of those: 135 k-points) on 4 vCPUs (Intel Xeon), summing to 68 s.", "Together these used 23 vCPU-minutes."]}}